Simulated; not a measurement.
{"formula": "La2Co2Ge2N", "space_group": "C2/m", "property": "electric field gradients and quadrupole couplings", "method": {"name": "r²SCAN", "program": "dft", "known_error": "In our tests on 74 crystals, none a known magnet or with a U, 83 quadrupole couplings lay typically 10% from the measured ones, but small ones can be far off, and in four salts with nearly degenerate d orbitals Fe's Mössbauer splittings were mostly 1.6 to 3 times too large."}, "notes": ["The gradients are for atoms at rest. Vzz is the tensor's principal value of largest size. A coupling is the size of eQVzz/h, for the isotope's tabulated quadrupole moment Q (Stone, IAEA, INDC(NDS)-0833, 2021).", "The gradients are those of the magnetic state, whose order, uneven filling of the orbitals or slight distortion can give a site a gradient or an asymmetry that the structure's symmetry forbids. Where it makes a site's atoms differ, the largest is given. An NQR line leaves out the hyperfine field of that order, which would split it.", "The remaining notes are on the crystal's structure and ground state.", "A non-collinear magnetic order, of which none was calculated, may be lower.", "r²SCAN can give a metal moments that are too large, or that the real one lacks, and can choose the wrong order."], "caution": "Some of these results are doubtful; see the notes after them.", "structure": {"cell": {"a": 11.266, "b": 4.009, "c": 7.102, "beta": 127.53}, "sites": [["La", "4i", 0.4478, 0, 0.7152], ["Co", "4i", 0.1872, 0, 0.0782], ["Ge", "4i", 0.1777, 0, 0.7328], ["N", "2a", 0, 0, 0]], "relaxed_in": "r²SCAN", "starting_structure": "a calculated one from the Alexandria database"}, "values": {"sites": {"La": {"Vzz_1e21_V_per_m2": -4.89, "asymmetry": 0.85, "isotope": "139La", "quadrupole_coupling_size_MHz": 24.4, "highest_NQR_line_MHz": 4.82}, "Co": {"Vzz_1e21_V_per_m2": 3.12, "asymmetry": 0.13, "Vzz_axis": "at 53° to its shortest bond (to N)", "isotope": "59Co", "quadrupole_coupling_size_MHz": 31.7, "highest_NQR_line_MHz": 6.79}, "Ge": {"Vzz_1e21_V_per_m2": 8.62, "asymmetry": 0.26, "isotope": "73Ge", "quadrupole_coupling_size_MHz": 40.9, "highest_NQR_line_MHz": 6.77}, "N": {"Vzz_1e21_V_per_m2": -0.58, "asymmetry": 0.77, "isotope": "14N", "quadrupole_coupling_size_MHz": 0.287, "highest_NQR_line_MHz": 0.271}}}, "ground_state": {"method": "r²SCAN", "program": "dft", "energy_above_hull_meV_per_atom": 58, "magnetic_order": "ferromagnetic", "kind_of_order_is_decided_in_this_method": false}, "notes_on_the_results": {"notes": ["By Löwdin's projections, Co's d orbitals hold 7.78 electrons, and dxy + dx²−y² − (dxz + dyz)/2 − dz² is +0.09, with z along the axis of Vzz. These counts move charge from anions to cations, so they compare only between sites with like neighbours, and to about 0.03 electron. A positive imbalance makes Vzz more positive, but uneven p orbitals, which aren't counted, often outweigh it.", "At La, Ge and N, a coarser mesh of k-points may change the gradient by up to a quarter, or by 0.04 × 10²¹ V/m² where it is small.", "Where the asymmetry is near 1, Vzz's sign and axis say little.", "The remaining notes are on the crystal's structure and ground state.", "The magnetic order is undecided, since the lowest states are too close to rank with confidence."]}, "run_times": {"this_property": ["r²SCAN single point with electric field gradients, 2 runs (7 atoms, spin-polarised): 88 s (1,536 k-points) and 2.7 min (3,267 k-points) on 16 vCPUs (AMD EPYC).", "r²SCAN single point (7 atoms, 768 k-points, spin-polarised): 53 s on 16 vCPUs (AMD EPYC).", "Together these used 81 vCPU-minutes."]}}